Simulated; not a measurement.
{"material": "amorphous SiO₂/largely crystalline HfO₂ with an oxide layer of 75% P and 25% Ta", "family": "dipole layers between amorphous silica and largely crystalline hafnia", "design": {"dopant": "Ta", "codopant": "P", "share": 75}, "added_cations_1e14_per_cm2": {"P": 5.44, "Ta": 1.81}, "method": "Learned potentials made this structure. NEP89 quenched the two films, and PET-MAD relaxed them, and then, with every mass set to 25 u, melted the middle of the stack at 5000 K, held it at 3200 K for 4.5 ps, cooled it to 1400 K in 9 ps and then to 100 K, and relaxed it. r²SCAN at 500 eV (PAW, Γ point, dipole correction) then relaxed it for up to 12 steps, towards 0.12 eV/Å. Atoms tagged 0 stayed where the potentials put them, and those tagged 2 moved as one body. The undoped stacks' and crystalline oxides' values were calculated beforehand in the DFT code, with the same PAW files. A threshold shift is the vacuum step of a blank, which is the same stack with a layer of HfO₂, less this stack's. In trials with P alone, no chain of bonds joined the silica to the hafnia in 3 of 16 cells. The shift of such a cell is that of two separate faces with the oxide between them, and not of a bonded gate stack.", "check_against_measurements": "This method missed its check: for six elements, differences between mean shifts were 0.32 V off, where 0.25 was allowed and predicting no change gives 0.44. That supports a large change's direction, and not its size. The other quantities are unchecked.", "limits": "There is no silicon channel, gate metal or fixed charge, and the layer was put at the interface by hand. The potentials have no explicit long-range electrostatics. PET-MAD's energies favour large dipoles more than r²SCAN's do, so it probably exaggerates differences between layers. The slab's free faces can set its gap. The melt's height is fixed by an assumed volume for each oxide, which the added thickness mostly repeats.", "note": "This is one small glass. Its step scatters from glass to glass by 0.6 to 1.2 V, depending on the layer, so only the mean of many is a prediction. A state's shares are as the DFT code divides it among the atoms, and another division would give other shares.", "zero_of_the_shifts": "The blank only adds HfO₂ to HfO₂, which should shift nothing, yet its vacuum step lies 0.26 ± 0.05 V from that of the stack with no layer, for an unknown cause. So the zero of these shifts is unsure by about that much, and those from the blank were mostly more negative than the measured ones.", "r2SCAN": {"vacuum_step_hafnia_less_silica_eV": -0.841, "slab_gap_eV": 3.997, "highest_filled_state_shares": {"Si": 0.0, "O": 0.95, "Hf": 0.05, "P": 0.0, "Ta": 0.0}, "lowest_empty_state_shares": {"Si": 0.0, "O": 0.38, "Hf": 0.2, "P": 0.0, "Ta": 0.42}, "threshold_shift_V": -0.954, "largest_force_left_eV_per_angstrom": 0.085, "dopants": {"P": {"effective_coordination_number": 3.85, "oxygen_bond_angstrom": 1.537, "share_of_its_oxygens_on_Si": 0.05, "share_of_its_oxygens_on_Hf": 0.62}, "Ta": {"effective_coordination_number": 5.26, "oxygen_bond_angstrom": 1.943, "share_of_its_oxygens_on_Si": 0.09, "share_of_its_oxygens_on_Hf": 0.73}}, "Si_O_Si_bridges": 47, "oxygens_on_one_Si": 2, "O_O_bonds": 0}, "structure_from_the_learned_potentials": {"cell_angstrom": [10.5, 10.5, 30.0], "elements": "Si O O Si O O Si O O O O O O O O O O O Si Si O Si O O O O Si Si O O Si O O Si Si O Si O Si Si O O O O Si Si O O O O O O O Si Si O O O Si Si Si O O Si O O O Si O O O Si O O O O Hf O O O O Hf O O O O Hf O O O O O O Hf O Hf O O Hf O O O O Hf Hf Hf Hf Hf O Hf Hf Hf Hf O Hf Hf Hf O Hf O O O O Hf O Hf O O O O O O O O O O Hf O O Hf O Hf O O O O O O P O O O P O Ta P O O P O O O P O O P O O Ta O O O", "tags": "0010011010001101100100001001101110110010011110000110110111001001011101011112112111121122221212222122122211212111212211221112211122121222112221121111111111111111111111111111", "positions_angstrom": [[9.808, 4.388, 5.959], [6.827, 3.411, 7.753], [9.698, 6.474, 11.959], [0.954, 9.727, 6.407], [6.502, 7.398, 5.411], [4.893, 6.695, 9.828], [3.004, 4.502, 9.109], [2.878, 5.903, 8.315], [8.695, 7.492, 9.739], [0.759, 0.532, 5.421], [5.803, 4.938, 5.963], [9.678, 7.114, 7.414], [5.293, 5.576, 12.189], [4.202, 1.144, 11.508], [9.866, 4.404, 7.574], [3.055, 8.36, 9.172], [9.5, 1.447, 11.825], [4.779, 7.23, 7.248], [6.358, 0.833, 6.395], [8.53, 0.345, 11.161], [8.28, 4.0, 5.565], [10.03, 7.358, 5.851], [0.396, 3.266, 5.466], [7.738, 0.859, 7.293], [6.436, 4.449, 10.131], [0.888, 8.255, 5.725], [6.811, 3.658, 6.156], [10.063, 6.93, 10.463], [2.324, 9.899, 11.176], [4.859, 0.7, 7.111], [0.107, 4.202, 8.966], [3.124, 7.323, 11.618], [5.962, 2.932, 12.182], [3.263, 0.778, 7.545], [5.838, 3.424, 9.014], [3.248, 4.834, 10.694], [3.914, 7.117, 8.591], [10.159, 9.804, 7.429], [5.725, 1.615, 11.254], [6.037, 6.415, 6.606], [4.265, 3.652, 8.572], [10.439, 3.861, 12.317], [5.884, 1.961, 9.68], [1.644, 3.718, 8.825], [4.149, 6.122, 11.172], [0.844, 1.93, 6.271], [7.196, 6.24, 7.764], [6.655, 10.052, 5.414], [10.175, 5.834, 5.285], [1.571, 1.934, 11.188], [0.103, 5.624, 9.707], [2.39, 1.992, 6.834], [0.751, 8.01, 10.493], [2.777, 0.893, 10.756], [7.415, 8.677, 5.808], [8.827, 9.52, 12.2], [9.94, 3.083, 9.918], [3.076, 0.95, 9.152], [9.21, 0.554, 7.94], [8.287, 7.394, 8.183], [0.063, 2.56, 11.335], [6.299, 2.237, 5.55], [8.869, 8.301, 5.163], [2.318, 8.389, 10.642], [10.222, 1.77, 7.471], [7.846, 4.717, 12.435], [6.944, 0.551, 11.464], [6.405, 4.438, 11.768], [7.6, 8.695, 7.45], [8.927, 0.259, 9.567], [2.43, 9.941, 7.075], [9.401, 5.076, 12.709], [6.334, 2.494, 20.91], [0.0, 0.693, 15.887], [6.196, 5.34, 21.123], [6.28, 8.959, 24.825], [2.562, 3.932, 19.689], [3.048, 5.402, 20.989], [2.781, 8.962, 24.827], [5.165, 0.18, 15.186], [9.201, 8.289, 20.423], [4.47, 1.518, 20.735], [7.973, 5.473, 19.18], [4.526, 6.557, 22.823], [4.857, 5.647, 18.773], [7.414, 1.198, 16.791], [4.524, 2.559, 24.399], [9.778, 6.52, 24.784], [1.028, 9.281, 23.014], [2.778, 3.707, 24.837], [1.038, 9.01, 16.543], [6.276, 1.266, 24.77], [0.826, 5.99, 16.508], [2.778, 10.396, 23.294], [1.02, 1.311, 22.814], [6.28, 10.397, 23.297], [4.524, 1.306, 22.813], [4.467, 3.193, 19.454], [9.779, 10.401, 23.3], [9.78, 8.964, 24.832], [8.253, 2.874, 19.418], [4.529, 9.279, 23.008], [8.028, 1.31, 22.818], [4.53, 7.813, 24.404], [1.13, 1.108, 20.692], [7.935, 1.21, 20.638], [1.026, 2.559, 24.404], [6.911, 10.029, 15.908], [6.273, 3.708, 24.827], [9.724, 4.35, 19.396], [8.152, 6.733, 20.762], [6.417, 4.004, 19.525], [8.031, 7.813, 24.404], [6.394, 7.822, 20.416], [6.276, 5.147, 23.303], [2.777, 5.148, 23.309], [4.608, 6.628, 20.642], [2.836, 0.116, 21.218], [1.029, 7.815, 24.409], [9.776, 1.268, 24.774], [3.303, 10.432, 16.779], [2.356, 7.318, 18.03], [1.08, 5.368, 18.888], [9.778, 5.15, 23.31], [8.031, 6.559, 22.822], [9.728, 9.407, 18.886], [9.769, 0.395, 21.165], [6.169, 0.04, 21.132], [8.029, 4.033, 23.017], [8.032, 9.282, 23.012], [2.702, 2.52, 21.05], [2.778, 6.52, 24.78], [4.5, 0.226, 19.112], [2.774, 1.266, 24.765], [1.027, 4.034, 23.022], [6.281, 6.517, 24.774], [9.212, 1.876, 16.956], [9.911, 0.942, 18.565], [4.524, 4.03, 23.012], [8.026, 2.561, 24.404], [9.776, 3.71, 24.836], [2.807, 9.29, 18.317], [1.24, 9.881, 19.336], [1.024, 6.562, 22.826], [9.805, 3.919, 17.334], [7.585, 8.568, 14.336], [7.75, 10.186, 19.283], [9.752, 5.408, 14.265], [3.0, 3.323, 16.456], [6.192, 4.137, 17.437], [2.761, 0.556, 14.353], [6.152, 9.084, 17.561], [1.016, 6.595, 17.898], [3.845, 4.627, 16.62], [0.068, 4.338, 15.583], [8.598, 9.537, 13.75], [1.919, 3.645, 15.4], [9.055, 9.37, 16.752], [10.368, 9.682, 15.912], [8.156, 0.379, 14.309], [10.05, 9.19, 14.406], [10.329, 7.425, 18.32], [3.708, 0.609, 15.457], [2.338, 2.994, 17.767], [5.54, 6.46, 16.415], [5.221, 5.309, 17.241], [9.623, 5.289, 21.164], [0.634, 3.002, 19.956], [5.913, 9.41, 19.379], [9.627, 2.871, 15.134], [3.936, 2.208, 15.936], [4.117, 8.326, 19.619]]}, "structure_after_r2SCAN": {"cell_angstrom": [10.5, 10.5, 30.0], "elements": "Si O O Si O O Si O O O O O O O O O O O Si Si O Si O O O O Si Si O O Si O O Si Si O Si O Si Si O O O O Si Si O O O O O O O Si Si O O O Si Si Si O O Si O O O Si O O O Si O O O O Hf O O O O Hf O O O O Hf O O O O O O Hf O Hf O O Hf O O O O Hf Hf Hf Hf Hf O Hf Hf Hf Hf O Hf Hf Hf O Hf O O O O Hf O Hf O O O O O O O O O O Hf O O Hf O Hf O O O O O O P O O O P O Ta P O O P O O O P O O P O O Ta O O O", "tags": "0010011010001101100100001001101110110010011110000110110111001001011101011112112111121122221212222122122211212111212211221112211122121222112221121111111111111111111111111111", "positions_angstrom": [[9.808, 4.388, 5.959], [6.827, 3.411, 7.753], [9.692, 6.442, 11.981], [0.954, 9.727, 6.407], [6.502, 7.398, 5.411], [4.88, 6.69, 9.832], [2.999, 4.499, 9.102], [2.878, 5.903, 8.315], [8.688, 7.468, 9.742], [0.759, 0.532, 5.421], [5.803, 4.938, 5.963], [9.678, 7.114, 7.414], [5.266, 5.558, 12.189], [4.228, 1.072, 11.475], [9.866, 4.404, 7.574], [3.044, 8.352, 9.166], [9.534, 1.409, 11.801], [4.779, 7.23, 7.248], [6.358, 0.833, 6.395], [8.553, 0.331, 11.121], [8.28, 4.0, 5.565], [10.03, 7.358, 5.851], [0.396, 3.266, 5.466], [7.738, 0.859, 7.293], [6.38, 4.442, 10.108], [0.888, 8.255, 5.725], [6.811, 3.658, 6.156], [10.048, 6.902, 10.476], [2.281, 9.888, 11.132], [4.859, 0.7, 7.111], [0.105, 4.187, 8.963], [3.111, 7.323, 11.614], [5.915, 2.909, 12.155], [3.263, 0.778, 7.545], [5.827, 3.4, 9.0], [3.23, 4.832, 10.686], [3.914, 7.117, 8.591], [10.159, 9.804, 7.429], [5.736, 1.58, 11.234], [6.037, 6.415, 6.606], [4.265, 3.652, 8.572], [10.467, 3.846, 12.296], [5.899, 1.937, 9.663], [1.642, 3.716, 8.806], [4.13, 6.119, 11.174], [0.844, 1.93, 6.271], [7.196, 6.24, 7.764], [6.655, 10.052, 5.414], [10.175, 5.834, 5.285], [1.603, 1.936, 11.174], [0.082, 5.595, 9.723], [2.39, 1.992, 6.834], [0.74, 7.972, 10.488], [2.786, 0.867, 10.75], [7.415, 8.677, 5.808], [8.902, 9.428, 11.986], [9.951, 3.056, 9.909], [3.082, 0.95, 9.147], [9.21, 0.554, 7.94], [8.287, 7.394, 8.183], [0.089, 2.53, 11.318], [6.299, 2.237, 5.55], [8.869, 8.301, 5.163], [2.3, 8.373, 10.631], [10.222, 1.77, 7.471], [7.831, 4.657, 12.297], [6.98, 0.547, 11.466], [6.352, 4.414, 11.735], [7.6, 8.695, 7.45], [8.926, 0.259, 9.539], [2.43, 9.941, 7.075], [9.349, 5.019, 12.663], [6.274, 1.909, 20.391], [0.371, 0.253, 15.608], [6.137, 4.785, 20.624], [6.224, 8.393, 24.333], [2.517, 3.422, 19.221], [3.01, 4.868, 20.513], [2.726, 8.396, 24.335], [5.203, -0.157, 14.666], [9.208, 7.673, 20.004], [4.414, 0.984, 20.25], [7.949, 4.956, 18.669], [4.47, 5.99, 22.33], [4.809, 5.144, 18.278], [7.369, 0.713, 16.511], [4.469, 1.992, 23.907], [9.722, 5.954, 24.292], [0.972, 8.715, 22.522], [2.722, 3.141, 24.344], [1.317, 8.461, 16.003], [6.22, 0.7, 24.278], [0.897, 5.432, 16.156], [2.723, 9.83, 22.801], [0.965, 0.745, 22.322], [6.224, 9.831, 22.805], [4.468, 0.74, 22.321], [4.411, 2.663, 18.976], [9.724, 9.834, 22.808], [9.724, 8.398, 24.339], [8.204, 2.406, 19.06], [4.473, 8.713, 22.516], [7.973, 0.744, 22.325], [4.474, 7.246, 23.911], [1.095, 0.602, 20.211], [7.923, 0.665, 20.115], [0.97, 1.992, 23.912], [6.83, 9.63, 15.537], [6.217, 3.141, 24.334], [9.673, 3.808, 18.943], [8.088, 6.165, 20.282], [6.363, 3.458, 19.044], [7.975, 7.247, 23.912], [6.346, 7.274, 19.957], [6.221, 4.581, 22.81], [2.721, 4.582, 22.817], [4.554, 6.102, 20.153], [2.77, -0.426, 20.728], [0.973, 7.249, 23.916], [9.72, 0.702, 24.282], [3.386, 10.053, 16.29], [2.39, 6.789, 17.655], [1.002, 4.92, 18.54], [9.722, 4.584, 22.818], [7.976, 5.993, 22.329], [9.724, 8.924, 18.577], [9.744, -0.25, 20.648], [6.113, -0.519, 20.632], [7.973, 3.467, 22.524], [7.976, 8.715, 22.519], [2.662, 1.991, 20.575], [2.723, 5.954, 24.288], [4.437, -0.306, 18.639], [2.718, 0.699, 24.272], [0.972, 3.468, 22.53], [6.226, 5.951, 24.282], [9.249, 1.253, 16.42], [9.76, 0.516, 18.225], [4.468, 3.464, 22.519], [7.971, 1.995, 23.911], [9.72, 3.144, 24.344], [2.815, 8.806, 17.753], [1.261, 9.478, 18.731], [0.968, 5.995, 22.334], [9.836, 3.277, 16.897], [7.68, 8.308, 13.982], [7.724, 9.573, 18.842], [9.544, 5.15, 14.257], [3.005, 2.974, 15.905], [6.149, 3.628, 16.957], [2.787, 0.172, 13.87], [6.084, 8.62, 17.086], [1.031, 6.11, 17.514], [3.881, 4.253, 16.034], [0.054, 3.849, 15.19], [8.754, 9.281, 13.533], [1.936, 3.262, 14.834], [9.323, 9.027, 16.403], [10.637, 9.255, 15.561], [8.387, 0.082, 14.233], [10.202, 8.833, 14.053], [10.38, 7.035, 17.82], [3.735, 0.25, 14.971], [2.326, 2.684, 17.221], [5.65, 6.007, 15.984], [5.242, 4.847, 16.76], [9.544, 4.719, 20.702], [0.617, 2.49, 19.478], [5.847, 8.871, 18.943], [9.678, 2.369, 14.646], [3.946, 1.839, 15.434], [4.093, 7.813, 19.136]]}, "run_times": ["melt and quench of 2 cells with the learned potential PET-MAD, 64 runs (172 atoms): 2,113 to 5,304 s each on 4 vCPUs (AMD EPYC, Intel Xeon).", "r²SCAN relaxation, 128 runs (172 atoms): 117 to 1,075 s each on 16 vCPUs (AMD EPYC, Intel Xeon).", "HSE06 single point, 4 runs (172 atoms): 440 to 732 s each on 16 vCPUs (AMD EPYC, Intel Xeon)."]}